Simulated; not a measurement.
{"formula": "CsPaO3", "space_group": "Pm-3m", "property": "refractive index and optical absorption", "method": {"name": "r²SCAN with spin–orbit coupling, by independent particles, with the shift that would give HSE06's gap without the coupling, and without excitons, local fields or phonons", "program": "dft", "known_error": "In our tests it missed 15 measured gaps of compounds of Tl, Pb or Bi by 0.4 eV on average, mostly too low, and eight refractive indices were 4% too high."}, "notes": ["Each transition is smeared by 0.1 eV, which limits how well an onset is placed.", "r²SCAN misplaces the f levels of Pa, so the transitions from or to them are unreliable.", "The remaining notes are on the crystal's structure and ground state.", "Few compounds of Pa have been made, so a missing competing phase is likelier than usual.", "Where empty 5f levels set the gap, that in r²SCAN can be far narrower than a hybrid functional's, and we haven't tested it against measurement.", "With spin–orbit coupling a gap in r²SCAN is usually too narrow, so it needn't be nearer the real one than the gap without."], "caution": "The crystal's structure or ground state is in some doubt; see the notes after the results.", "structure": {"cell": {"a": 4.43}, "sites": [["Cs", "1a", 0, 0, 0], ["Pa", "1b", 0.5, 0.5, 0.5], ["O", "3c", 0, 0.5, 0.5]], "relaxed_in": "r²SCAN", "starting_structure": "a calculated one from the Materials Project"}, "values": {"refractive_index_at_long_wavelengths": 2.01, "electronic_permittivity": 4.04, "refractive_index_at_589_nm": 2.05, "abbe_number": 35, "onset_of_direct_absorption_at_1_per_μm_eV": 4.97, "onset_above_band_gap_eV": 0.86, "onset_of_direct_absorption_at_10_per_μm_eV": 5.23, "direct_absorption_at_589_nm_per_μm": 0, "efficiency_of_an_ideal_solar_cell_0.5_μm_thick_by_direct_absorption_percent": 0.0}, "ground_state": {"method": "r²SCAN", "program": "dft", "energy_above_hull_meV_per_atom": 5, "magnetic_order": "none"}, "notes_on_the_results": {"notes": ["Every transition is moved up by 1.60 eV, which without the coupling would make the least direct gap 4.92 eV, as in HSE06. The coupling narrows r²SCAN's least direct gap by 0.44 eV, to 2.88 eV, which the shift makes 4.48 eV. It narrows r²SCAN's band gap by 0.67 eV, and the same change turns the 4.78 eV in HSE06 into 4.11 eV.", "Direct absorption that is under 1 per μm, but can still matter in a thick piece, begins at the least direct gap of 4.48 eV.", "Up to 11 eV, the mean ε₂, smoothed by 0.1 eV, has peaks of 3.3 at 6.1 eV, 5.0 at 7.1 eV and 4.5 at 8.8 eV.", "Without the coupling, by the same functional and shift, absorption would reach 1 per μm at 5.31 eV, which is 0.53 eV above its band gap of 4.78 eV; the index at 589 nm would be 2.06; the Abbe number would be 34.8; a film's efficiency would be 0.0%.", "The remaining notes are on the crystal's structure and ground state.", "The crystal lies 5 meV per atom above another structure of this formula, one from our own calculations in space group Fd-3m."]}, "run_times": {"this_property": ["HSE06 single point with band energies (5 atoms, 54 k-points, bands at 2 k-points): 13 s on 16 vCPUs (AMD EPYC).", "r²SCAN+SOC single point with band energies (5 atoms, 5×5×5 k-mesh, with a search for the band edges over many further k-points): 4 s on 4 vCPUs (AMD EPYC 9R45).", "r²SCAN+SOC single point with independent-particle optics (5 atoms, 256 k-points, 55,296-point k-mesh for the optics, 62 empty bands): 17 min on 16 vCPUs (Intel Xeon).", "r²SCAN single point with independent-particle optics (5 atoms, 256 k-points, 55,296-point k-mesh for the optics, 51 bands): 16 s on 16 vCPUs (AMD EPYC).", "r²SCAN single point with independent-particle optics (5 atoms, 256 k-points, 51 bands, k·p interpolation between the k-points): 57 s on 4 vCPUs (Intel Xeon Platinum 8259CL).", "Together these used 4.6 vCPU-hours."]}}